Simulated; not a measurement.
{"material": "Al0.75Sc0.25N with Y on 16.7% of the cation sites, as a (0001) film at +2% biaxial strain", "series": ["Wurtzites with 8 Y on cation sites, in a cell of 48 formula units, as a film at +2% strain: the host changes", "Al0.75Sc0.25N with 8 X on cation sites, in a cell of 48 formula units, as a film at +2% strain: the element X changes", "Al0.75Sc0.25N with n Y on cation sites, in a cell of 48 formula units, as a film at +2% strain: the number n changes", "Al0.75Sc0.25N with 8 Y on cation sites, in a cell of 48 formula units, as a film: the strain changes"], "method": "Plane-wave PAW DFT in our DFT code, with static nuclei, in a neutral periodic cell of 48 formula units, Al28Sc12Y8N48. Structures were searched with the learned potential PET-MAD, which also proposed the steps, and relaxed on r²SCAN+rVV10's forces at the k-point (¼, ¼, ¼). Values in r²SCAN, PBEsol and LDA are each relaxed again in that functional, on its own lattice, and HSE06's are single points on the r²SCAN+rVV10 structures. Energies, gaps and charges are taken on four k-points that include Γ, after a search for lower electronic states, which also tries spin in the main method, and in the others if the gap is narrow. A gap is between the last filled and the first empty level there, a defect's included. The smooth cutoff is centred at 570 eV, or 510 eV in HSE06. The film is a bulk cell with no surfaces, whose plane is held at this strain from the same composition's stress-free wurtzite phase (positive is tensile). Its height is free. The cations are in one fixed quasi-random arrangement. Coordinations are Hoppe's effective ones, with their weighted bond lengths. The dopants' and vacancies' sites aren't searched again in the reversed state, so it can differ in energy. Uniform reversal is a climbing elastic band on which the columns of atoms along c are held in step. The atoms are otherwise free. A barrier is its top over the starting state. That top wasn't tested for a second unstable direction, so a lower way may lie beside it. The polarisation is half the charge that a reversal moves along c, by Berry phases. Those phases, and the images' and the reversed state's energies, are at (¼, ¼, ¼). The steepest slope is the field along c at which the band's own path would run downhill throughout. Nothing is relaxed in a field, so it only estimates the intrinsic coercive field. Real films switch by nuclei and moving walls, at lower fields. The free path holds no atoms, and its barrier depends on the cell's size. It was searched with PET-MAD, on which its way between the saddles rests. The other methods have only the saddle that is highest in the main one.", "known_errors": ["The checks against measurements give mean differences, for r²SCAN+rVV10 unless another method is named. Our marks were set beforehand. A value's is in brackets, and changes between compositions or stresses have to be within 50% of their size, with 80% going the right way.", "The polarisation, against the remanent one of AlScN, AlBN, AlYN, AlGdN, GaScN and ZnMgO films: 7% off on 15 values (mark 10%); the changes are 37% off; 6 of 6 go the right way. This met our marks.", "The steepest slope of a uniform reversal's energy against its polarisation, in stress-free cells, against alloy films' coercive fields: 4.0 times as large on 9 values (mark 50%). This missed our marks. In clamped AlScN it's 6 times. Films switch by nuclei and moving walls.", "That slope's relative changes, against those of coercive fields: the changes are 39% off; 12 of 14 go the right way. This met our marks.", "Barriers have no measured values. Other dopants weren't checked, nor the effects of vacancies.", "VASP's r²SCAN+rVV10 differs by 1% on 6 barriers (of 228 meV per formula unit on average).", "In undoped crystals, on 24 barriers (of 409 meV per formula unit on average), the differences from the RPA are 3% for r²SCAN+rVV10, 4% for r²SCAN, 8% for PBEsol, 4% for LDA and 2% for HSE06.", "The free path is searched twice, the second time harder, and the lower sound one is kept. ", "Our DFT code warns that the Berry phases' mesh is coarse, but 2×2×4 k-points changed 7 polarisations by 0.2% at most.", "Another quasi-random arrangement of the dopants changed 12 uniform barriers by 4% on average, and 19 meV per formula unit at most."], "starting_state": {"r²SCAN+rVV10": {"a_A": 3.419, "c_A": 4.921, "c_over_a": 1.439, "mean_u": 0.4132, "least_and_most_buckling_of_a_column_A": [0.19, 0.59], "volume_per_cation_site_A3": 24.9, "by_element": {"Al": {"coordination": 3.9, "bond_A": 1.929, "bader_charge_e": 2.48}, "Y": {"coordination": 4.2, "bond_A": 2.242, "bader_charge_e": 1.98}, "Sc": {"coordination": 4.1, "bond_A": 2.117, "bader_charge_e": 1.89}, "N": {"coordination": 3.6, "bond_A": 1.988, "bader_charge_e": -2.25}}, "mean_stress_in_the_plane_GPa": 4.4}, "gap_eV": {"r²SCAN+rVV10": 3.07, "HSE06": 3.88}}, "uniform_reversal": {"by the layered hexagonal structure": {"motion": "Each buckled layer flattens, and buckles the other way.", "barrier_meV_per_formula_unit": {"r²SCAN+rVV10": 139.3, "r²SCAN": 149.1, "PBEsol": 100.1, "LDA": 95.1, "HSE06": 136.2}, "polarisation_uC_per_cm2": {"r²SCAN+rVV10": 85.9, "r²SCAN": 87.3, "PBEsol": 81.7, "LDA": 80.8}, "steepest_slope_as_a_field_there_and_back_MV_per_cm": {"r²SCAN+rVV10": [15.4, 16.0], "r²SCAN": [16.1, 16.6], "PBEsol": [11.8, 12.2], "LDA": [11.5, 12.0]}, "reversed_state's_energy_meV_per_formula_unit": {"r²SCAN+rVV10": 0.7, "r²SCAN": 0.2, "PBEsol": 1.3, "LDA": 2.0}, "r²SCAN+rVV10": {"anions'_mean_travel_against_the_cations_A": 0.861, "effective_charge_of_an_anion_over_that_travel_e": -3.1, "images": {"charge_switched_uC_per_cm2": [0.0, 6.4, 15.0, 26.8, 43.2, 63.8, 87.0, 109.9, 129.8, 145.7, 157.3, 165.7, 171.9], "energy_meV_per_formula_unit": [0.0, 6.8, 25.4, 53.6, 89.6, 124.0, 138.6, 124.1, 90.6, 54.9, 26.1, 7.1, 0.7], "largest_force_left_eV_per_A": 0.03}}, "top": {"r²SCAN+rVV10": {"a_A": 3.419, "c_A": 4.555, "c_over_a": 1.333, "mean_u": 0.5016, "least_and_most_buckling_of_a_column_A": [-0.03, 0.02], "volume_per_cation_site_A3": 23.05, "by_element": {"Al": {"coordination": 3.7, "bond_A": 1.922, "bader_charge_e": 2.5}, "Y": {"coordination": 4.6, "bond_A": 2.214, "bader_charge_e": 1.95}, "Sc": {"coordination": 4.5, "bond_A": 2.096, "bader_charge_e": 1.87}, "N": {"coordination": 3.8, "bond_A": 1.988, "bader_charge_e": -2.25}}, "mean_stress_in_the_plane_GPa": -10.1}, "gap_eV": {"r²SCAN+rVV10": 1.68, "HSE06": 2.39}}}}, "lowest_free_path_found": {"search": "PET-MAD relaxed 10 paths, towards 1 reversed state. The one that was kept, by its r²SCAN+rVV10 top, began as the route by the layered hexagonal structure, taken by single columns. It has 15 high summits in PET-MAD, of which r²SCAN+rVV10 refined 2.", "barrier_meV_per_formula_unit": {"r²SCAN+rVV10": 37.6, "r²SCAN": 36.7, "PBEsol": 33.1, "LDA": 33.6, "HSE06": 35.1}, "r²SCAN+rVV10": {"barrier_eV_per_cell": 1.8, "barrier_over_the_lowest_uniform_one": 0.27, "columns_at_the_top": {"under a fifth of the way": 8, "on their way": 3, "over four fifths of the way": 13}}, "top": {"r²SCAN+rVV10": {"a_A": 3.419, "c_A": 4.918, "c_over_a": 1.439, "mean_u": 0.5162, "least_and_most_buckling_of_a_column_A": [-0.6, 0.57], "volume_per_cation_site_A3": 24.89, "by_element": {"Al": {"coordination": 3.9, "bond_A": 1.924, "bader_charge_e": 2.48}, "Y": {"coordination": 4.3, "bond_A": 2.246, "bader_charge_e": 1.98}, "Sc": {"coordination": 4.1, "bond_A": 2.111, "bader_charge_e": 1.89}, "N": {"coordination": 3.6, "bond_A": 1.982, "bader_charge_e": -2.25}}, "mean_stress_in_the_plane_GPa": 2.7}, "gap_eV": {"r²SCAN+rVV10": 2.8, "HSE06": 3.59}}}, "changes": {"from": "Al0.75Sc0.25N with Y on 16.7% of the cation sites, as a (0001) film at 0% biaxial strain", "the barrier to uniform reversal by the layered hexagonal structure, in meV per formula unit": {"r²SCAN+rVV10": -97.6, "r²SCAN": -97.3, "PBEsol": -91.6, "LDA": -92.7, "HSE06": -96.4, "methods_agree_on_the_sign": "yes"}, "the barrier on the lowest free path found, in meV per formula unit": {"r²SCAN+rVV10": -12.1, "r²SCAN": -10.5, "PBEsol": -14.2, "LDA": -15.9, "HSE06": -10.8, "methods_agree_on_the_sign": "yes"}, "the polarisation that reverses by the layered hexagonal structure, in μC/cm²": {"r²SCAN+rVV10": -14.1, "r²SCAN": -13.5, "PBEsol": -15.9, "LDA": -16.8, "methods_agree_on_the_sign": "yes"}}, "r²SCAN+rVV10_structure_at_the_top_by_the_layered_hexagonal_structure": {"cell_A": [[10.256, 0.0, 0.0], [0.0, 11.842, 0.0], [0.0, 0.0, 9.11]], "fractional_positions": {"Al": "0.9992 0.0026 0.9878; 0.1623 0.2468 0.9843; 0.0021 0.1593 0.2194; 0.1751 0.4107 0.2193; 0.9986 0.0014 0.4691; 0.9974 0.1526 0.7360; 0.0047 0.4980 0.9883; 0.1626 0.9250 0.2276; 0.0061 0.5034 0.4692; 0.1627 0.7575 0.4801; 0.9980 0.6781 0.7344; 0.1574 0.9211 0.7281; 0.3374 0.1666 0.2231; 0.4976 0.4079 0.2331; 0.5104 0.2493 0.4715; 0.3348 0.5011 0.9840; 0.4943 0.7546 0.9840; 0.4962 0.9224 0.2168; 0.4883 0.7492 0.4712; 0.4952 0.9211 0.7407; 0.8468 0.2410 0.9926; 0.6696 0.1678 0.2152; 0.8361 0.2432 0.4619; 0.6752 0.1612 0.7436; 0.8309 0.7591 0.9791; 0.8334 0.9266 0.2210; 0.6648 0.4914 0.4662; 0.8408 0.9257 0.7390", "Y": "0.1651 0.2442 0.4717; 0.1668 0.4203 0.7366; 0.9982 0.6702 0.2254; 0.6619 0.0102 0.4788; 0.8469 0.4011 0.7227; 0.6716 0.4966 0.9839; 0.8303 0.7547 0.4829; 0.6608 0.6729 0.7294", "Sc": "0.1596 0.7558 0.9720; 0.3238 0.9998 0.9818; 0.5011 0.2485 0.9839; 0.3318 0.9916 0.4753; 0.3360 0.1618 0.7311; 0.5030 0.4069 0.7175; 0.3299 0.6707 0.2241; 0.3375 0.5046 0.4691; 0.3266 0.6772 0.7262; 0.6696 0.9978 0.9812; 0.8433 0.4049 0.2315; 0.6545 0.6726 0.2282", "N": "0.0000 0.0000 0.2237; 0.1701 0.2454 0.2173; 0.9839 0.1554 0.4655; 0.1613 0.4264 0.4705; 0.0008 0.9990 0.7348; 0.1505 0.2339 0.7385; 0.0043 0.1618 0.9926; 0.1709 0.4171 0.9897; 0.0178 0.4878 0.2244; 0.1717 0.7706 0.2257; 0.0153 0.6622 0.4843; 0.1502 0.9160 0.4758; 0.0001 0.5254 0.7346; 0.1510 0.7641 0.7305; 0.9837 0.6621 0.9759; 0.1515 0.9244 0.9813; 0.3300 0.0045 0.2272; 0.5015 0.2455 0.2241; 0.3593 0.1645 0.4764; 0.5081 0.4063 0.4707; 0.3274 0.9887 0.7297; 0.5175 0.2345 0.7327; 0.3227 0.1721 0.9795; 0.4836 0.4165 0.9814; 0.3375 0.4888 0.2292; 0.4915 0.7662 0.2201; 0.3245 0.6816 0.4761; 0.4941 0.9010 0.4746; 0.3470 0.5086 0.7250; 0.4875 0.7693 0.7371; 0.3376 0.6624 0.9808; 0.4948 0.9119 0.9846; 0.6629 0.0042 0.2218; 0.8387 0.2327 0.2252; 0.6720 0.1910 0.4693; 0.8434 0.4143 0.4679; 0.6653 0.9982 0.7394; 0.8386 0.2177 0.7316; 0.6838 0.1722 0.9897; 0.8602 0.3995 0.9846; 0.6598 0.4889 0.2356; 0.8187 0.7703 0.2230; 0.6376 0.6538 0.4687; 0.8462 0.9300 0.4779; 0.6682 0.4912 0.7196; 0.8468 0.7684 0.7410; 0.6631 0.6858 0.9836; 0.8459 0.9181 0.9839"}}, "run_times": ["one route's r²SCAN+rVV10 relaxations and elastic bands in our DFT code, with starts and steps from PET-MAD (96 atoms): 617 s on 8 vCPUs (AMD EPYC).", "a search for paths with PET-MAD, and its r²SCAN+rVV10 saddles in our DFT code, 2 runs (96 atoms): 1,708 to 3,962 s each on 16 vCPUs (AMD EPYC, Intel Xeon).", "r²SCAN+rVV10 single points in our DFT code, with a search for lower electronic states and Bader charges (96 atoms): 648 s on 8 vCPUs (AMD EPYC).", "the phases, bands and saddle relaxed again in r²SCAN, in our DFT code, with steps from PET-MAD (96 atoms): 634 s on 8 vCPUs (AMD EPYC).", "r²SCAN single points in our DFT code, with a search for lower electronic states (96 atoms): 500 s on 8 vCPUs (Intel Xeon).", "the phases, bands and saddle relaxed again in PBEsol, in our DFT code, with steps from PET-MAD (96 atoms): 535 s on 8 vCPUs (Intel Xeon).", "PBEsol single points in our DFT code, with a search for lower electronic states (96 atoms): 61 s on 8 vCPUs (Intel Xeon).", "the phases, bands and saddle relaxed again in LDA, in our DFT code, with steps from PET-MAD (96 atoms): 931 s on 8 vCPUs (Intel Xeon).", "LDA single points in our DFT code, with a search for lower electronic states (96 atoms): 68 s on 8 vCPUs (AMD EPYC).", "HSE06 single points in our DFT code, with a search for lower electronic states (96 atoms): 1,004 s on 16 vCPUs (Intel Xeon).", "r²SCAN+rVV10 single points in our DFT code, with a search for lower electronic states and Berry phases (96 atoms): 634 s on 8 vCPUs (Intel Xeon).", "r²SCAN single points in our DFT code, with a search for lower electronic states and Berry phases (96 atoms): 823 s on 8 vCPUs (Intel Xeon).", "PBEsol single points in our DFT code, with a search for lower electronic states and Berry phases (96 atoms): 157 s on 8 vCPUs (AMD EPYC).", "LDA single points in our DFT code, with a search for lower electronic states and Berry phases (96 atoms): 216 s on 8 vCPUs (Intel Xeon)."]}